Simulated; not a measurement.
{"formula": "Cd3ZnS4", "space_group": "P-43m", "property": "point defect", "of": {"defect": "interstitial S"}, "method": {"name": "r²SCAN supercell at one k-point, searched from several starting structures in PBEsol, corrected for its size, and set against HSE06's band edges", "program": "VASP 6.6.1, with our DFT code for the band edges and the permittivity, and pydefect 0.10.1 for the correction", "known_error": "This sort of defect wasn't checked systematically, but donors' levels deeper than 0.1 eV were 0.4 eV from measured ones on average, and anion vacancies' 0.6 eV; formation energies were 0.5 eV off for Schottky and Frenkel pairs, nearly all in halides, and a like calculation of neutral oxygen vacancies was 0.8 eV off."}, "notes": ["The remaining notes are on the crystal's structure and ground state.", "The gap in r²SCAN is typically 20 to 30% too narrow, by our tests."], "values": {"host_band_gap_eV": 2.33, "stable_charges": [2, 1, 0], "transition_levels": [{"charges": "+2/+1", "above_valence_band_eV": 0.05, "below_conduction_band_eV": 2.29}, {"charges": "+1/0", "above_valence_band_eV": 0.61, "below_conduction_band_eV": 1.72}], "formation_energy_with_fermi_level_at_valence_band_top_eV": {"+4": 1.88, "+3": 1.23, "+2": 0.92, "+1": 0.96, "0": 1.57, "-1": 4.36, "-2": 6.24}, "formation_energy_with_fermi_level_in_mid_gap_eV": 1.57, "growth_for_these_energies": {"favours_the_defect": "most", "chemical_potentials_from_elements_at_0_K_eV": {"S": 0.0}, "in_equilibrium_with": ["the phases into which the crystal would decompose, in its place", "elemental S"]}, "opposite_growth": {"chemical_potentials_from_elements_at_0_K_eV": {"S": -1.62}, "in_equilibrium_with": ["the phases into which the crystal would decompose, in its place", "elemental Cd", "solid CdS from the Materials Project"], "adds_to_formation_energy_eV": 1.62}, "unpaired_electrons": {"+2": null, "+1": 1, "0": 0}, "capture_of_a_carrier": {"charge_before": 1, "captures": "electron", "zero_phonon_line_eV": 1.72, "relaxation_energy_eV": 0.4, "mean_phonon_energy_meV": 37, "huang_rhys_factor": 10.8, "classical_barrier_to_nonradiative_capture_eV": 1.08, "emission_peak_if_radiative_eV": 1.32, "emission_width_at_300_K_eV": 0.37}}, "structure": {"cell": {"a": 5.753}, "sites": [["Cd", "3c", 0, 0.5, 0.5], ["Zn", "1a", 0, 0, 0], ["S", "4e", 0.2365, 0.2365, 0.2365]], "relaxed_in": "r²SCAN", "starting_structure": "a calculated one from the Materials Project"}, "ground_state": {"method": "r²SCAN", "program": "our DFT code", "energy_above_hull_meV_per_atom": 13, "magnetic_order": "none"}, "notes_on_the_results": {"notes": ["Charges from +4 to −2 were calculated, in a supercell of 48 atoms whose images lie 10.0 Å apart. There, at one mean-value k-point, away from Γ, VASP relaxed 25 defect structures with PBEsol, and then, with r²SCAN, the best at each charge that the defect held. A relaxation stops, often at its first step in the second functional, once it is predicted to gain under 4 meV more in the first or 8 meV in the second, and that gain is counted. One that runs out of steps may have up to 50 meV left. The size correction (after Kumagai and Oba) uses a static permittivity of 9.1.", "Aligned by the mean electrostatic potential, HSE06's valence-band top lies 0.40 eV below r²SCAN's, and its conduction-band bottom 0.20 eV above r²SCAN's, whose gap is 1.73 eV with the supercell's settings. Unless it is said below, a deep level stays put while those edges move, so its depth changes by that edge's shift.", "No negative state was found to be stable in the gap (though −2 misses by under 0.01 eV).", "At a charge of 0, it has 1 S at 2.12 Å and 1 Zn at 2.25 Å, and one S atom has moved 1.1 Å away from it. At a charge of +1, with one unpaired electron and 81% of the atoms' spin on two S, it has 1 S at 2.02 Å and 1 Zn at 2.33 Å, and one S atom has moved 1.1 Å away from it. At a charge of +2, it has 2 S at 2.06 to 2.14 Å, and one S atom has moved 1.0 Å off its site.", "At a charge of −2 it or the atoms near it can rearrange, but the best such structure that was found misses being stable by 0.00 eV where it comes nearest: it has 6 Cd at 2.61 to 2.75 Å and 4 S at 3.08 Å.", "These energies put the crystal 13 meV per atom above its competing phases of other formulas, which is within the functional's error, so it is taken as level with them, which narrows the chemical potentials' range or fixes them.", "At a charge of +1 the defect can capture an electron from the conduction-band bottom, which frees 1.72 eV. The atoms then move, by 3.1 amu^½ Å in mass-weighted distance, and give 0.40 eV to phonons, so the emission peaks at 1.32 eV. Of that relaxation, 0.14 eV is the correction for the cell's size, mostly for the ions' polarisation beyond it. The motion and its forces are only those within the cell. By the forces that set off that motion, the phonons' mean energy is 37 meV, and so the Huang–Rhys factor is 11. That makes the band 0.29 eV wide at half its height in the cold, and 0.37 eV at 300 K. The two states' parabolas cross 1.1 eV up, which is the classical barrier to capture without light. Any error in HSE06's gap passes into these energies. Stiff modes rule the phonons' mean energy, so the Huang–Rhys factor is a lower bound. In our tests in GaN, this method's emission peaks were 0.15 to 0.9 eV too low.", "The spin isn't settled, since with two unpaired electrons the charge of +2 lies only about 0.12 eV higher than with none. That near the valence-band top, and at so high a charge, (+2/+1) may not lie in the gap at all, given the error of the correction for the cell's size.", "At a charge of +4 and +3, where it isn't stable, the last carriers may be the band's own, which only so small a cell holds near the defect. The size correction reaches 3.3 eV, so the energy at a charge of +4 and +3 is less sure. The level (+2/+1) lies inside r²SCAN's own valence band, and would leave the gap if it moved with that edge to HSE06's. Each charge's spin was chosen at a k-point that splits degenerate levels, and in PBEsol unless another came close there, so a higher one may be the true one. Only its likeliest places were calculated, so a lower one may have been missed. Only the nearest neighbours are listed, so longer bonds may be left out."]}, "run_times": {"this_property": ["Our DFT code, r²SCAN single point (8 atoms, 54 k-points): 11 s on 4 vCPUs (Intel Xeon).", "Our DFT code, HSE06 single point (8 atoms, 54 k-points): 15 s on 16 vCPUs (AMD EPYC).", "Our DFT code, r²SCAN single point with band energies (8 atoms, 5×5×5 k-mesh, bands at 4 k-points): 6 s on 4 vCPUs (AMD EPYC).", "Our DFT code, r²SCAN DFPT Γ-point phonons, permittivity and Born charges with their ground state (8 atoms, 5×5×5 k-mesh, further k-points of its own for the field's response): 21 s on 16 vCPUs (AMD EPYC).", "pydefect, finite-size charge corrections, 36 runs: 1 to 3 s each on 4 vCPUs, summing to 73 s.", "Its runs, timed or not, include those on the perfect crystal, and any on an element, but not those behind its hull of competing phases."]}}